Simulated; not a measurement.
{"formula": "Cu2MgSiS4", "space_group": "Pmn2_1", "property": "point defect", "of": {"defect": "Mg vacancy"}, "method": {"name": "r²SCAN supercell at one k-point, searched from several starting structures in PBEsol, corrected for its size, and set against HSE06's band edges", "program": "VASP 6.6.1, with our DFT code for the band edges and the permittivity, and pydefect 0.10.1 for the correction", "known_error": "This sort of defect wasn't checked systematically, but donors' levels deeper than 0.1 eV were 0.4 eV from measured ones on average, and anion vacancies' 0.6 eV; formation energies were 0.5 eV off for Schottky and Frenkel pairs, nearly all in halides, and a like calculation of neutral oxygen vacancies was 0.8 eV off."}, "notes": ["Charges from +2 to −2 were calculated, in a supercell of 64 atoms whose images lie 11.7 Å apart. There, at one mean-value k-point, away from Γ, VASP relaxed 26 defect structures with PBEsol, and then, with r²SCAN, the best at each charge that the defect held. A relaxation stops, often at its first step in the second functional, once it is predicted to gain under 4 meV more in the first or 8 meV in the second, and that gain is counted. One that runs out of steps may have up to 50 meV left. The size correction (after Kumagai and Oba) uses a static permittivity of 7.8 to 8.3 by axis.", "The remaining notes are on the crystal's structure and ground state.", "r²SCAN puts Cu's and Ag's filled d levels too high, so such a compound's gap is typically 0.6 to 1.1 eV too narrow, and can close."], "caution": "Some of these results are doubtful; see the notes after them.", "structure": {"cell": {"a": 7.543, "b": 6.406, "c": 6.17}, "sites": [["Cu", "4b", 0.2479, 0.1766, 0], ["Mg", "2a", 0, 0.3439, 0.4897], ["Si", "2a", 0, 0.678, 0.9919], ["S", "2a", 0, 0.3587, 0.889], ["S", "2a", 0, 0.6953, 0.3389], ["S", "4b", 0.2284, 0.8379, 0.8691]], "relaxed_in": "r²SCAN", "starting_structure": "a measured one from the Crystallography Open Database"}, "values": {"host_band_gap_eV": 3.06, "stable_charges": [0, -1, -2], "further_charges_may_be_stable": true, "transition_levels": [{"charges": "0/-1", "above_valence_band_eV": 0.15, "below_conduction_band_eV": 2.91, "kind": "probably a shallow acceptor"}, {"charges": "-1/-2", "above_valence_band_eV": 0.51, "below_conduction_band_eV": 2.56}], "formation_energy_with_fermi_level_at_valence_band_top_eV": {"+2": 3.38, "0": 2.75, "-1": 2.9, "-2": 3.41}, "formation_energy_with_fermi_level_in_mid_gap_eV": 0.34, "growth_for_these_energies": {"favours_the_defect": "most", "chemical_potentials_from_elements_at_0_K_eV": {"Mg": -2.5}, "in_equilibrium_with": ["elemental Cu", "solid Cu₃SiS₄ from Alexandria", "solid Mg₂SiS₄ from the Materials Project"]}, "unpaired_electrons": {"0": null, "-1": 1, "-2": 0}}, "ground_state": {"method": "r²SCAN", "program": "our DFT code", "energy_above_hull_meV_per_atom": 2, "magnetic_order": "none"}, "notes_on_the_results": {"notes": ["Aligned by the mean electrostatic potential, HSE06's valence-band top lies 0.77 eV below r²SCAN's, and its conduction-band bottom 0.07 eV above r²SCAN's, whose gap is 2.22 eV with the supercell's settings. Unless it is said below, a deep level stays put while those edges move, so its depth changes by that edge's shift.", "No positive state was found to be stable in the gap (though the crossing (+2/0) lies only 0.32 eV inside the valence band). At a charge of 0 and −1 the hole has a wide orbital made of the band's own states, so that hole's energy is counted from the valence-band top, and moves with it from r²SCAN to HSE06.", "At a charge of −2, its 4 nearest S (at first 2.44 to 2.47 Å away) move about 0.1 Å inwards. At a charge of −1, with one unpaired electron, its 4 nearest S (at first 2.44 to 2.47 Å away) move about 0.1 Å inwards. At a charge of 0, with two unpaired electrons, its 4 nearest S (at first 2.44 to 2.47 Å away) move about 0.1 Å inwards.", "At a charge of +2 it or the atoms near it can rearrange, but the best such structure that was found misses being stable by 0.63 eV where it comes nearest: one S atom nearby moves 2.5 Å, into the empty site, and then has 2 S at 2.08 to 2.15 Å.", "These energies put the crystal 2 meV per atom above its competing phases of other formulas, which is within the functional's error, so it is taken as level with them, which narrows the chemical potentials' range or fixes them.", "The following capture's numbers are only for information, and aren't settled, since a carrier has a wide orbital, which so small a cell confines. At a charge of −1 the defect can capture an electron from the conduction-band bottom, which frees 2.56 eV. The atoms then move, by 0.5 amu^½ Å in mass-weighted distance, and give 0.08 eV to phonons, so the emission peaks at 2.48 eV. Of that relaxation, 0.07 eV is the correction for the cell's size, mostly for the ions' polarisation beyond it. The motion and its forces are only those within the cell. They relax too little within the cell for the phonons' energy to be told from noise, but by a classical estimate the band is 0.15 eV wide at half its height at 300 K. The two states' parabolas cross 20.5 eV up, which is the classical barrier to capture without light. Any error in HSE06's gap passes into these energies.", "At a charge of 0 or above, the vacancy's holes can bond the anions around it in many ways. So further starting structures brought those anions together, or moved one towards the empty site. The most promising new structures, if any, were also relaxed in r²SCAN, and count where it finds them clearly lower. A still lower one isn't ruled out. The spin isn't settled, since with no unpaired electrons the charge of 0 lies only about 0.10 eV higher than with two.", "With the Fermi level at the conduction-band bottom, Cu on Mg's site and a distant vacancy of Cu together cost 0.7 eV less, so there this vacancy may turn into such a pair.", "With the Fermi level at the valence-band top, the formation energy is 4.41 eV at a charge of +1. By these runs that charge is never stable, and in a larger cell the defect may not keep it.", "With the Fermi level less than 1.36 eV below the conduction-band bottom its energy is below zero, so it would form until it had pushed the Fermi level back.", "The level (0/−1) is probably shallow, since nearly all of its depth is the correction for the cell's size. Each charge's spin was chosen at a k-point that splits degenerate levels, and in PBEsol unless another came close there, so a higher one may be the true one. Only the nearest neighbours are listed, so longer bonds may be left out. HSE06 often makes so wide a gap too narrow, by a few tenths of an eV or, in the widest, by over 2 eV, so levels may lie further from one edge or both than is given, and one just inside the true gap may be missed. The edges' error also passes into the formation energies of charged states, and of those with a shallow or localised carrier."]}, "run_times": {"this_property": ["Our DFT code, r²SCAN single point (16 atoms, 36 k-points): 9 s on 4 vCPUs (AMD EPYC).", "Our DFT code, HSE06 single point with band energies (16 atoms, 36 k-points, bands at 3 k-points): 84 s on 16 vCPUs (AMD EPYC).", "Our DFT code, r²SCAN single point with band energies (16 atoms, 64 k-points, bands at 4 k-points): 11 s on 4 vCPUs (AMD EPYC).", "Our DFT code, r²SCAN DFPT Γ-point phonons, permittivity and Born charges with their ground state (16 atoms, 54 k-points, further k-points of its own for the field's response): 63 s on 16 vCPUs (AMD EPYC).", "pydefect, finite-size charge corrections, 21 runs: 2 to 4 s each on 4 vCPUs (AMD EPYC), summing to 50 s.", "Its runs, timed or not, include those on the perfect crystal, and any on an element, but not those behind its hull of competing phases."]}}